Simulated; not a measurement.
{"formula": "Zn0.867Pd0.133S", "space_group": "F-43m", "property": "random alloy", "of": {"alloy": "Zn1-xPdxS", "x": 0.133}, "method": {"name": "r²SCAN on a special quasirandom cell of 60 atoms, at 0 K and without the entropy of mixing; the gap is HSE06's without spin–orbit coupling, from that cell's highest filled level to its lowest empty one", "program": "The DFT code, and icet 4.0 for the arrangement", "known_error": "We have no test on such magnets, and in our tests on 44 magnetic insulators of 3d metals HSE06 missed the measured gap by 0.7 eV on average."}, "notes": ["The gap is that of one small arrangement, whose outermost levels may lie on a few atoms, so it can differ in a larger cell.", "Without a U, r²SCAN's gap in a compound with moments on an open d shell can be several times too narrow, or missing.", "HSE06 can hold up the moments of an open d shell, and open a false gap in a compound that is really a metal, or make a real gap far too wide.", "The cell holds only 4 Pd atoms, so it is a rough stand-in for a random alloy.", "The distances are means over each shared site's 4 nearest atoms."], "caution": "Some of these results are doubtful; see the notes after them.", "structure": {"cell": {"a": 5.38}, "sites": [[{"Zn": 0.867, "Pd": 0.133}, "4a", 0, 0, 0], ["S", "4c", 0.25, 0.25, 0.25]], "relaxed_in": "r²SCAN", "starting_structure": "one between the relaxed ZnS and PdS, both begun in the structure of ZnS, which is a measured one from the Crystallography Open Database"}, "values": {"band_gap_eV": 0.84, "mixing_energy_meV_per_atom": 49.1, "interaction_parameter_eV_per_shared_site": 0.85, "formation_energy_eV_per_atom": -0.819, "net_spin_moment_μB_per_atom": 0.03, "mean_sizes_of_spin_moments_in_atomic_spheres_μB": {"Pd": 0.3}, "density_g_per_cm3": 4.39, "volume_Å3_per_atom": 19.45, "volume_above_vegards_law_percent": -0.5, "mean_nearest_neighbour_distances_Å": {"Zn–S": 2.33, "Pd–S": 2.41}}, "ground_state": {"method": "r²SCAN", "program": "dft", "energy_above_hull_meV_per_atom": 94}, "notes_on_the_results": {"notes": ["By a learned potential, PdS would distort in this structure and gain 99 meV per atom. Its energy and volume leave that out, while the alloy's cell was free to distort, so the mixing energy may be too low, and the departure from Vegard's law may be the distortion's.", "Among measured and predicted phases the hull is of ZnS (F-43m) and PdS (P4_2/m), and lies 45 meV per atom below the end members in this structure, from which the mixing energy is taken.", "Neither end member was found to have moments, and the cell was started with parallel spins on Pd. Another cell, which was started without spin, gave a mixing energy of 50.5 meV per atom, at x = 0.133. No other start was tried, so a lower state may exist.", "Two Pd atoms in the cell lie only 2.96 Å apart, against 3.57 for the nearest two of Zn, so its values may be those of bonded pairs.", "The structure is the supercell's average, in ZnS's symmetry, and the atoms lie up to 0.57 Å from its sites. A learned potential took the relaxation's first steps, and DFT finished it.", "The formation energy is relative to hcp Zn, fcc Pd (ferromagnetic in r²SCAN, unlike the real metal; the moments lower that metal by about 10 meV per Pd atom) and orthorhombic S₈."]}, "run_times": {"this_property": ["r²SCAN single point, 2 runs (2 atoms): 5 s (6×6×6 k-mesh, spin-polarised) and 5 s (1,024 k-points) on 4 vCPUs (Intel Xeon).", "r²SCAN relaxation (2 atoms, 6×6×6 k-mesh, 4 steps): 4 s on 4 vCPUs (Intel Xeon).", "r²SCAN single point with band energies, 2 runs (2 atoms, 6×6×6 k-mesh): 4 s (bands at 2 k-points) and 5 s (bands at 68 k-points) on 4 vCPUs (Intel Xeon).", "The learned potential PET-MAD, first guess at the structure, which DFT may not use (2 atoms): 9 s on 4 vCPUs (AMD EPYC).", "r²SCAN single point, 11 runs: from 4 s (2 atoms, 12×12×12 k-mesh, light settings) to 19 s (2 atoms, 2,880 k-points) on 4 vCPUs, summing to 1.7 min.", "r²SCAN single point, 2 runs (60 atoms, 96 k-points): 2.5 min and 6.7 min (spin-polarised) on 16 vCPUs (AMD EPYC).", "r²SCAN relaxation, 4 runs (2 atoms): from 5 s (1,024 k-points, 2 steps) to 13 s (5,488 k-points, 5 steps) on 4 vCPUs (AMD EPYC), summing to 34 s.", "r²SCAN relaxation, 2 runs (60 atoms, 48 k-points): 3.0 min (6 steps) and 7.5 min (spin-polarised, 5 steps) on 16 vCPUs (AMD EPYC).", "r²SCAN single point with band energies (2 atoms, 10×10×10 k-mesh, bands at 177 k-points): 7 s on 4 vCPUs (Intel Xeon).", "r²SCAN single point with band energies, 2 runs (60 atoms, 96 k-points, spin-polarised): 6.7 min (bands at 45 k-points) and 10 min (bands at 92 k-points) on 16 vCPUs (AMD EPYC).", "The learned potential PET-OMat, relaxations of the shaken end members, with the choice of their supercell (60 atoms): 1.8 min on 4 vCPUs (AMD EPYC).", "icet and the learned potential PET-OMat, search for a special quasirandom structure, and its relaxation to start DFT from (60 atoms): 43 s on 4 vCPUs (AMD EPYC).", "r²SCAN relaxation, unconverged (60 atoms, 48 k-points, spin-polarised, 6 steps): 11 min on 16 vCPUs (AMD EPYC).", "HSE06 single point with band energies, 3 runs (60 atoms, 8 k-points, spin-polarised): from 5.7 min (bands at 3 k-points) to 8.2 min (bands at 7 k-points) on 32 vCPUs (AMD EPYC), summing to 22 min.", "PBEsol+U single point, 6 runs (60 atoms, 8 k-points, spin-polarised): 20 to 49 s each on 16 vCPUs (AMD EPYC), summing to 3.6 min.", "PBEsol+U search for the lowest filling of the orbitals (60 atoms, 8 k-points, spin-polarised, light settings): 5.3 min on 16 vCPUs (AMD EPYC).", "Together these used 27 vCPU-hours.", "Its runs, timed or not, include those on its pure end members."]}}